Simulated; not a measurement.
{"formula": "InAs2Se6", "space_group": "C2/c", "property": "Bader charges", "method": {"name": "r²SCAN+rVV10, with Bader's analysis of the density", "program": "our DFT code", "known_error": "In our tests on over 100 crystals, our DFT code's and VASP's mean charges of an element differed by 0.01 e in the median, and by about 0.3 e at most, in perchlorates, where our DFT code's match a calculation with all the electrons."}, "notes": ["Sites are numbered by element in the order of the structure's list, and are given only where an element's atoms differ by 0.05 e or more.", "A Bader charge is not an oxidation state: in a salt it's usually smaller, and in an alloy it also counts how the atoms share the space.", "Our own script averages the atoms' charges, and gives any maximum of the density on a bond between two like atoms of a non-metal or metalloid to those atoms.", "Electrons between the atoms, as in an electride, count as an atom's unless the density has a maximum there."], "caution": "The crystal's structure or ground state is in some doubt; see the notes after the results.", "values": {"mean_charges_e": {"In": 1.11, "As": 0.55, "Se": -0.37}, "charges_of_unlike_sites_e": {"Se1": -0.05, "Se2": -0.51, "Se3": -0.55}, "mean_basin_volumes_Å3": {"In": 20.1, "As": 21.3, "Se": 33.1}}, "structure": {"cell": {"a": 13.681, "b": 12.244, "c": 7.869, "beta": 123.3}, "sites": [["In", "4e", 0, 0.1503, 0.25], ["As", "8f", 0.1968, 0.4039, 0.4884], ["Se", "8f", 0.0636, 0.4476, 0.9856], ["Se", "8f", 0.1388, 0.2501, 0.5955], ["Se", "8f", 0.1415, 0.0445, 0.1855]], "relaxed_in": "r²SCAN+rVV10", "starting_structure": "a calculated one from the Alexandria database"}, "ground_state": {"method": "r²SCAN+rVV10", "program": "our DFT code", "energy_above_hull_meV_per_atom": 109, "magnetic_order": "none"}, "notes_on_the_results": {"notes": ["The basins leave out 5% of the cell, where the density is under 0.001 electrons per bohr³.", "The remaining notes are on the crystal's structure and ground state.", "The crystal's relaxation moved far from the starting structure.", "The ground state's bands, in r²SCAN+rVV10, touch or overlap only slightly, and that functional can close a real gap."]}, "run_times": {"this_property": ["Our DFT code, r²SCAN+rVV10 single point with Bader charges (18 atoms, 75 k-points): 25 s on 16 vCPUs (AMD EPYC)."]}}